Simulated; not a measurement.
{"formula": "Pr6Ti2O6S7", "space_group": "P2_1/m", "property": "Bader charges", "method": {"name": "r²SCAN, with Bader's analysis of the density", "program": "our DFT code", "known_error": "In our tests on ten compounds of lanthanides with 4f in the core, our DFT code's charge on the lanthanide was 0.03 to 0.08 e higher than VASP's, and no other element's differed by more."}, "notes": ["Sites are numbered by element in the order of the structure's list, and are given only where an element's atoms differ by 0.05 e or more.", "A Bader charge is not an oxidation state: in a salt it's usually smaller, and in an alloy it also counts how the atoms share the space.", "Our own script averages the atoms' charges, and gives any maximum of the density on a bond between two like atoms of a non-metal or metalloid to those atoms.", "The remaining notes are on the crystal's structure and ground state.", "Pr is calculated as trivalent, with its 4f electrons held in the core, so their moment and levels are left out. Its PAW file is pslibrary's, regenerated with an added f projector that was set by agreement with VASP.", "Pr's filled 4f level can really lie above the anions' bands, and narrow the gap greatly.", "The gap in r²SCAN is typically 20 to 30% too narrow, by our tests."], "structure": {"cell": {"a": 12.104, "b": 3.923, "c": 16.677, "beta": 97.68}, "sites": [["Pr", "2e", 0.0244, 0.25, 0.2085], ["Pr", "2e", 0.094, 0.25, 0.6189], ["Pr", "2e", 0.4367, 0.25, 0.6087], ["Pr", "2e", 0.4762, 0.25, 0.8757], ["Pr", "2e", 0.7813, 0.25, 0.6254], ["Pr", "2e", 0.8213, 0.25, 0.9733], ["Ti", "2e", 0.2948, 0.25, 0.1862], ["Ti", "2e", 0.7221, 0.25, 0.2654], ["O", "2e", 0.1669, 0.25, 0.1141], ["O", "2e", 0.226, 0.25, 0.2753], ["O", "2e", 0.2943, 0.25, 0.7166], ["O", "2e", 0.6829, 0.25, 0.8299], ["O", "2e", 0.8705, 0.25, 0.2894], ["O", "2e", 0.953, 0.25, 0.7143], ["S", "2e", 0.0528, 0.25, 0.9201], ["S", "2e", 0.0787, 0.25, 0.4404], ["S", "2e", 0.3835, 0.25, 0.0367], ["S", "2e", 0.4003, 0.25, 0.4324], ["S", "2e", 0.5016, 0.25, 0.2548], ["S", "2e", 0.7029, 0.25, 0.1271], ["S", "2e", 0.7332, 0.25, 0.4286]], "relaxed_in": "r²SCAN", "starting_structure": "a measured one from the Crystallography Open Database"}, "values": {"mean_charges_e": {"Pr": 2.08, "Ti": 2.16, "O": -1.3, "S": -1.28}, "charges_of_unlike_sites_e": {"Pr1": 2.18, "Pr2": 2.1, "Pr3": 1.98, "Pr4": 1.99, "Pr5": 2.1, "Pr6": 2.11, "Ti1": 2.22, "Ti2": 2.11, "O1": -1.28, "O2": -1.26, "O3": -1.31, "O4": -1.31, "O5": -1.25, "O6": -1.39, "S1": -1.34, "S2": -1.3, "S3": -1.3, "S4": -1.31, "S5": -1.32, "S6": -1.13, "S7": -1.28}, "mean_basin_volumes_Å3": {"Pr": 18.1, "Ti": 7.8, "O": 13.6, "S": 26.6}}, "ground_state": {"method": "r²SCAN", "program": "our DFT code", "energy_above_hull_meV_per_atom": 2, "magnetic_order_without_4f_moments": "none"}, "run_times": {"this_property": ["Our DFT code, r²SCAN single point with Bader charges (42 atoms, 48 k-points): 39 s on 16 vCPUs (AMD EPYC)."]}}